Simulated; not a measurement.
{"formula": "KBeScSe3", "space_group": "Cmcm", "property": "refractive index and optical absorption", "method": {"name": "r²SCAN by independent particles, moved to HSE06's gap, without excitons, local fields, phonons or spin–orbit coupling", "program": "dft", "known_error": "In our tests on 54 crystals with direct gaps over 1.2 eV, it missed the refractive index measured below the gap by 3% on average, while Abbe numbers were about a quarter too high, and absorption near the edge was often only half the measured."}, "notes": ["The onsets share the error of HSE06's gap. In our tests on 150 semiconductors to which it gave 1 to 4 eV, HSE06 missed the measured gap by 0.3 eV on average, and was up to about 1 eV too narrow in ionic ones.", "Coordinates of k are in the reciprocal axes of the conventional cell.", "The remaining notes are on the crystal's structure and ground state.", "The gap in r²SCAN is typically 20 to 30% too narrow, by our tests."], "caution": "Some of these results are doubtful; see the notes after them.", "values": {"refractive_index_at_long_wavelengths": 2.34, "electronic_permittivity": 5.49, "refractive_index_at_589_nm": 2.52, "refractive_index_at_589_nm_by_polarisation": {"along a": 2.66, "along b": 2.34, "along c": 2.56}, "birefringence_at_long_wavelengths": 0.192, "birefringence_at_589_nm": 0.318, "abbe_number": null, "onset_of_direct_absorption_at_1_per_μm_eV": 2.61, "onset_above_band_gap_eV": 0.1, "onset_of_direct_absorption_at_10_per_μm_eV": 3.1, "direct_absorption_at_589_nm_per_μm": 0, "efficiency_of_an_ideal_solar_cell_0.5_μm_thick_by_direct_absorption_percent": 9.9}, "structure": {"cell": {"a": 3.854, "b": 14.614, "c": 10.312}, "sites": [["K", "4c", 0, 0.2567, 0.25], ["Be", "4c", 0, 0.5367, 0.25], ["Sc", "4a", 0, 0, 0], ["Se", "4c", 0, 0.9426, 0.25], ["Se", "8f", 0, 0.3807, 0.5692]], "relaxed_in": "r²SCAN", "starting_structure": "a calculated one from the Open Quantum Materials Database"}, "ground_state": {"method": "r²SCAN", "program": "dft", "energy_above_hull_meV_per_atom": 6, "magnetic_order": "none"}, "notes_on_the_results": {"notes": ["Every transition is moved up by 0.58 eV, which makes the least direct gap 2.61 eV, as in HSE06. The band gap in HSE06 is 2.51 eV, and without phonons nothing is absorbed between the two.", "The transition across r²SCAN's least direct gap, at the zone-boundary point k = (0, 1, 0), is allowed: its Kane energy 2|p|²/m is 1.04 eV, as a mean over polarisations (3.1 along a, 0.00 along b and 0.00 along c).", "Some polarisation reaches 1 per μm at 2.61 eV, and at 3.13 eV all of them do, a spread of 0.53 eV. By axis, it is first reached at 2.61 eV along a, 3.13 eV along b and 2.84 eV along c.", "Up to 10 eV, the mean ε₂, smoothed by 0.1 eV, has peaks of 5.2 at 4.3 eV, 7.7 at 5.1 eV and 8.0 at 7.7 eV.", "The mean index rises by 0.2354 from 656 to 486 nm, for an Abbe number of 6.5, which doesn't count, since the crystal absorbs at or near those wavelengths.", "Sunlight (AM1.5G) offers 6.1 mA/cm² above the band gap of 2.51 eV, of which a film 500 nm thick on a mirror, with no reflection at its front, absorbs 4.9 by direct transitions. With only the radiative loss of a perfect absorber with that gap, a film's efficiency would be 9.9%.", "Spin–orbit coupling, which is left out, narrows the band gap by 0.07 eV, and may move the onsets by as much."]}, "run_times": {"this_property": ["HSE06 single point with band energies (12 atoms, 48 k-points, bands at 2 k-points): 22 s on 16 vCPUs (AMD EPYC).", "r²SCAN single point with independent-particle optics (12 atoms, 81 k-points, 134 bands, k·p interpolation between the k-points): 74 s on 4 vCPUs (Intel Xeon).", "r²SCAN single point with independent-particle optics (12 atoms, 81 k-points, 1 k-point for the optics, 31 empty bands): 24 s on 4 vCPUs (Intel Xeon).", "Together these used 12 vCPU-minutes."]}}